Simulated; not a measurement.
{"formula": "MgIn6Sn", "space_group": "P4/mmm", "property": "Mössbauer parameters", "of": {"nucleus": "119Sn"}, "method": {"name": "r²SCAN", "program": "dft", "known_error": "In our tests its isomer shifts missed 27 measured ones by 0.12 mm/s on average, and its splittings were typically a quarter off, and too large for tin(II)."}, "notes": ["The parameters are for atoms at rest. Velocities are for the γ ray of 23.87 keV. The splitting has the sign of eQVzz, for the excited level's tabulated quadrupole moment Q of −132 mb (Stone, IAEA, INDC(NDS)-0833, 2021).", "The isomer shift is against CaSnO₃ or SnO₂, from the density at the nucleus by a straight line that is fitted to the measured shifts of 27 sites. How well it ranks similar crystals hasn't been tested.", "Spin–orbit coupling is left out, which can move the gradients at and beside In and Sn. In our tests it moved some heavy elements' by next to nothing, and Bi's in Bi₂Se₃ by over half.", "The remaining notes are on the crystal's structure and ground state.", "r²SCAN puts grey tin, the reference for Sn, about 0.1 eV per atom too far below white tin, the metal (against the real difference in Mehl et al., arXiv:2010.07168). So a metal's formation energy can be about 0.1 eV too high for each Sn atom, as our fit to measured intermetallics also finds, with a wide scatter. That changes its energy above the hull only where elemental Sn is a competing phase."], "structure": {"cell": {"a": 4.608, "c": 9.59}, "sites": [["Mg", "1a", 0, 0, 0], ["In", "1c", 0.5, 0.5, 0], ["In", "1d", 0.5, 0.5, 0.5], ["In", "4i", 0, 0.5, 0.2418], ["Sn", "1b", 0, 0, 0.5]], "relaxed_in": "r²SCAN", "starting_structure": "a calculated one from the Alexandria database"}, "values": {"sites": {"Sn": {"isomer_shift_mm_per_s": 2.91, "quadrupole_splitting_mm_per_s": -0.34, "Vzz_1e21_V_per_m2": 4.16, "asymmetry": 0, "Vzz_axis": "along c"}}}, "ground_state": {"method": "r²SCAN", "program": "dft", "energy_above_hull_meV_per_atom": 49, "magnetic_order": "none"}, "notes_on_the_results": {"notes": ["At Sn, a coarser mesh of k-points changes the quadrupole splitting by 0.03 mm/s.", "By Löwdin's projections, Sn's valence shell holds 1.60 s and 2.23 p electrons, of which the p orbital along the axis of Vzz holds 0.71 electrons, and the two across it 0.76 each on average. These counts move charge from anions to cations, so they compare only between sites with like neighbours, and to about 0.03 electron. In our tests an imbalance of under 0.2 electron followed the gradient poorly. In a few test crystals an s electron was worth about +3.6 mm/s of shift, and a p electron −0.4."]}, "run_times": {"this_property": ["r²SCAN single point with electric field gradients (8 atoms, 1,960 k-points): 13 s on 16 vCPUs (AMD EPYC).", "r²SCAN single point with electric field gradients (8 atoms, 968 k-points): 21 s on 4 vCPUs (AMD EPYC).", "r²SCAN single point (8 atoms, 432 k-points): 22 s on 4 vCPUs (AMD EPYC).", "Together these used 6.3 vCPU-minutes."]}}